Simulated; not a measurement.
{"formula": "Mg2CoZn", "space_group": "Imm2", "property": "magnetic ground state among collinear orders", "method": {"name": "r²SCAN", "program": "dft", "known_error": "On metals of V to Ni other than oxides and halides in our tests, it told rightly whether a magnet has a net moment or is an antiferromagnet in 82 of 96, made strong magnets' net moments 14% too large on average, and gave moments to 13 of 22 that have no magnetic order. Its competing phases and elements may have used any of our builds. Put on one zero, their energies agreed within 0.13 meV per atom in nine of ten, but about one magnetic run in fifty ended in another state."}, "notes": ["The moments are spins alone, and a site's is that within a sphere whose radius is about 0.4 of its atom's shortest bond.", "r²SCAN puts the magnetic metals Cr, Fe and Co too low in energy beside many of their compounds, so one that has been made can seem unstable, most of all where that element is among its competing phases.", "Plain r²SCAN's moments in the antiferromagnetic metals that we tested were about right where the measured ones are large, but 1 to 2 μB too high where those are about 2 μB or less. Plain r²SCAN also gives moments, small or large, to many metals that have no magnetic order."], "caution": "Some of these results are doubtful; see the notes after them.", "values": {"magnetic_order": "antiferromagnetic", "kind_of_order_is_decided_in_this_method": true, "net_moment_μB_per_formula_unit": 0.0, "site_moments_μB": {"Co": [1.65, -1.65]}, "list_of_orders": [{"order": "the ground state's order (spins opposed in all of the Co–Co pairs at 3.26 Å, all at 4.40 Å and half at 5.26 Å)", "energy_meV_per_magnetic_atom": -70}, {"order": "spins opposed in all of the Co–Co pairs at 3.26 Å, none at 4.40 Å and half at 5.26 Å", "energy_meV_per_magnetic_atom": -51}, {"order": "spins opposed in half of the Co–Co pairs at 3.26 Å, all at 4.40 Å and half at 5.26 Å", "energy_meV_per_magnetic_atom": -34}, {"order": "spins opposed in none of the Co–Co pairs at 3.26 Å, none at 4.40 Å and all at 5.26 Å", "energy_meV_per_magnetic_atom": -15.1}, {"order": "parallel spins", "energy_meV_per_magnetic_atom": 0}]}, "structure": {"cell": {"a": 3.179, "b": 4.445, "c": 9.065}, "sites": [["Mg", "2a", 0, 0, 0], ["Mg", "2b", 0, 0.5, 0.2175], ["Co", "2a", 0, 0, 0.4738], ["Zn", "2b", 0, 0.5, 0.7658]], "relaxed_in": "r²SCAN", "starting_structure": "a calculated one from the Alexandria database"}, "ground_state": {"method": "r²SCAN", "program": "dft", "energy_above_hull_meV_per_atom": 95}, "notes_on_the_results": {"notes": ["By their coarse meshes of k-points, the list's energies can be several meV off.", "Spins are opposed in all of the Co–Co pairs at 3.18 Å and in all at 4.44 Å. The spins form alternating (110) layers, 2.6 Å apart.", "This is the lowest state found from nine collinear starts. The list's distances and energies, per Co, are from rougher runs with fewer k-points, on the structure relaxed from parallel spins. With the two compared states relaxed and with the full k-points, this state lies 80 meV per Co below parallel spins. The list leaves out further states, from −14.5 up."]}}